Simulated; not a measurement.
{"formula": "LaAuGe", "space_group": "P6_3mc", "property": "vacancy", "of": {"defect": "La vacancy", "charge": 0}, "method": {"name": "r²SCAN supercell, relaxed in a fixed cell", "program": "dft", "known_error": "In 25 pure metals the vacancy's energy was 0.3 eV from the measured one on average and up to 1.1 eV off; no alloy or metallic compound was checked, and of magnetic compounds only two oxides, whose O vacancies were 0.3 and 0.9 eV too high."}, "notes": ["The values leave out spin–orbit coupling."], "structure": {"cell": {"a": 4.484, "c": 8.246}, "sites": [["La", "2a", 0, 0, 0], ["Au", "2b", "1/3", "2/3", 0.2392], ["Ge", "2b", "1/3", "2/3", 0.7705]], "relaxed_in": "r²SCAN", "starting_structure": "a measured one from the Crystallography Open Database"}, "values": {"formation_energy_with_its_atom_put_in_its_element_eV": null, "element_as": null, "change_of_net_moment_muB": null}, "ground_state": {"method": "r²SCAN", "program": "dft", "energy_above_hull_meV_per_atom": 0, "magnetic_order": "none"}, "notes_on_the_results": {"notes": ["Its energy isn't settled. It seems to shift the Fermi level of so small a supercell, which can make its energy far too high. In a supercell of 48 atoms that repeats every 11.3 Å, the calculation gave 4.29 eV for the vacancy, against double hcp La (space group P6_3/mmc). A lone vacancy's energy in this crystal may be very different, so nothing here counts as a value. A learned potential (PET-OMat) gave DFT its first guess."]}, "run_times": {"this_property": ["The learned potential PET-OMat, relaxations of a supercell with a vacancy (47 atoms, 1 defect position): 60 s on 16 vCPUs (AMD EPYC).", "r²SCAN relaxation in a fixed cell, 3 runs (16 k-points): from 45 s (47 atoms, 5 steps) to 1.7 min (48 atoms, 6 steps) on 16 vCPUs (AMD EPYC), summing to 3.3 min.", "r²SCAN single point, 2 runs (6 atoms): 5 s (128 k-points) and 44 s (1,000 k-points) on 4 vCPUs (AMD EPYC).", "r²SCAN single point, 3 runs: from 29 s (47 atoms, 16 k-points) to 4.9 min (48 atoms, 5×5×5 k-mesh) on 16 vCPUs (AMD EPYC), summing to 8.1 min.", "Together these used 3.4 vCPU-hours.", "Its runs, timed or not, include those on the perfect crystal, but not any shared ones behind its element's energy."]}}